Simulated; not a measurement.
{"formula": "K2Cd2O3", "space_group": "P2_1/c", "property": "Seebeck coefficient against doping and temperature", "of": {"carriers": "electrons"}, "method": {"name": "Boltzmann equation at a constant relaxation time, on HSE06's bands with spin–orbit coupling, as our own script fitted them to its levels and r²SCAN's", "program": "The DFT code and BoltzTraP2 26.3.1", "known_error": "In our only tests with gaps over 1 eV in r²SCAN, on three oxides and TiCoSb, whose gaps reach 2.2 eV, it fell short of all 14 measured coefficients, typically by a third."}, "notes": ["BoltzTraP2 interpolated the bands from 172 k-points that symmetry leaves distinct, and misses further points near the edges by about 2 meV.", "Each mass is that of one parabolic band with as many electrons and the same conductivity or Seebeck coefficient.", "The values without an axis are for grains of all orientations side by side. In so low a symmetry the axes are the conductivity's principal ones, which are found anew at each doping and temperature.", "While one sign of carrier conducts, the coefficient depends on how the relaxation time changes with energy, and not on its length. The second set of values has scattering in proportion to the density of states, which in doped crystals missed measurements by more, nearly always falling short, and sometimes had the wrong sign.", "The highest power factor is sought among the dopings of 10¹⁷ to 10²¹ per cm³ that give the coefficient the carriers' own sign, and leave the Fermi level within 0.5 eV of the gap.", "Doping only moves the Fermi level in the static crystal's bands, which is crude at 10²¹ per cm³. Phonon drag and polarons are left out, and whether the crystal can be so doped or so heated isn't calculated.", "The remaining notes are on the crystal's structure and ground state.", "The gap of an oxide of Zn, Cd, In or tetravalent Sn in r²SCAN is often half the real one."], "caution": "Some of these results are doubtful; see the notes after them.", "values": {"net_doping_per_cm3": [1e+18, 1e+19, 1e+20, 1e+21], "seebeck_coefficient_microvolt_per_K": {"300 K": [-334, -152, -42, null], "600 K": [-424, -233, -82, null], "900 K": [-479, -285, -117, null]}, "seebeck_coefficient_with_scattering_by_density_of_states_microvolt_per_K": {"300 K": [-284, -112, -23, null], "600 K": [-373, -184, -48, null], "900 K": [-425, -232, -74, null]}, "seebeck_coefficient_by_axis_microvolt_per_K": {"best conducting": {"300 K": [-333, -152, -42, null], "600 K": [-424, -232, -82, null], "900 K": [-479, -284, -116, null]}, "second": {"300 K": [-334, -152, -42, null], "600 K": [-425, -233, -82, null], "900 K": [-480, -285, -117, null]}, "third": {"300 K": [-334, -152, -42, null], "600 K": [-425, -233, -82, null], "900 K": [-480, -285, -117, null]}}, "conductivity_over_relaxation_time_1e18_per_ohm_m_s": {"300 K": [0.095, 0.94, 8.3, null], "600 K": [0.091, 0.9, 8.2, null], "900 K": [0.087, 0.86, 8.0, null]}, "conductivity_over_relaxation_time_by_axis_1e18_per_ohm_m_s": {"best conducting": {"300 K": [0.1, 1.0, 8.8, null], "600 K": [0.097, 0.95, 8.6, null], "900 K": [0.092, 0.91, 8.4, null]}, "second": {"300 K": [0.099, 0.97, 8.6, null], "600 K": [0.094, 0.93, 8.5, null], "900 K": [0.09, 0.89, 8.3, null]}, "third": {"300 K": [0.086, 0.85, 7.6, null], "600 K": [0.082, 0.81, 7.4, null], "900 K": [0.079, 0.78, 7.3, null]}}, "fermi_level_above_the_conduction_band_bottom_eV": {"300 K": [-0.03, 0.05, 0.25, null], "600 K": [-0.12, 0.01, 0.24, null], "900 K": [-0.24, -0.05, 0.22, null]}, "conductivity_mass_in_electron_masses": {"300 K": [0.3, 0.3, 0.34, null], "600 K": [0.31, 0.31, 0.35, null], "900 K": [0.32, 0.33, 0.35, null]}, "seebeck_mass_in_electron_masses": {"300 K": [0.29, 0.29, 0.31, null], "600 K": [0.29, 0.29, 0.31, null], "900 K": [0.3, 0.3, 0.31, null]}, "highest_power_factor_over_relaxation_time_1e10_W_per_m_K2_s": {"300 K": 2.2, "600 K": 6.1, "900 K": 11}, "doping_at_that_power_factor_per_cm3": {"300 K": 1e+19, "600 K": 4e+19, "900 K": 8e+19}, "seebeck_coefficient_at_that_power_factor_microvolt_per_K": {"300 K": -129, "600 K": -135, "900 K": -133}, "gap_of_these_bands_eV": 1.93}, "structure": {"cell": {"a": 6.423, "b": 6.629, "c": 6.768, "beta": 117.88}, "sites": [["K", "4e", 0.1596, 0.1546, 0.4118], ["Cd", "4e", 0.3386, 0.6262, 0.5773], ["O", "2a", 0, 0, 0], ["O", "4e", 0.3704, 0.5986, 0.2626]], "relaxed_in": "r²SCAN", "starting_structure": "a measured one from the Crystallography Open Database"}, "ground_state": {"method": "r²SCAN", "program": "dft", "energy_above_hull_meV_per_atom": 0, "magnetic_order": "none"}, "notes_on_the_results": {"notes": ["The bands are r²SCAN's, corrected by a fit to HSE06's own levels at 39 k-points. Near the edges the fit misses a point that is left out of it by about 6 meV, on average.", "The bands have a gap of 1.93 eV, against a gap of 1.07 eV in r²SCAN with spin–orbit coupling.", "Within 0.3 eV of their bottom, the conduction bands have minima at Γ (one valley).", "A null Seebeck coefficient at one doping is where the Fermi level would lie over 0.5 eV beyond the gap, which wasn't calculated."]}, "run_times": {"this_property": ["r²SCAN+SOC single point with band energies, 5 runs (14 atoms, 36 k-points): from 12 s (bands at 24 k-points) to 41 s (bands at 79 k-points) on 16 vCPUs, summing to 2.3 min.", "Gaussian-process model of a hybrid's correction to the bands, 3 runs: 1 to 3 s each on 4 vCPUs (AMD EPYC), summing to 6 s.", "HSE06+SOC single point with band energies, 3 runs (14 atoms, 20 k-points, light settings): from 79 s (bands at 9 k-points) to 92 s (bands at 12 k-points) on 16 vCPUs (AMD EPYC), summing to 4.2 min.", "BoltzTraP2, band interpolation and Boltzmann transport (14 atoms, 11 bands, 172 irreducible k-points): 4 s on 4 vCPUs (AMD EPYC).", "BoltzTraP2, band interpolation and search for valleys (14 atoms, 11 bands, 172 irreducible k-points): 2 s on 4 vCPUs (AMD EPYC).", "Together these used 1.8 vCPU-hours."]}}